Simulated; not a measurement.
{"formula": "RuRh3Pt4", "space_group": "C2/m", "property": "relaxed structure and formation energy", "method": {"name": "r²SCAN", "program": "dft", "known_error": "On alloys and other crystals with few anions or none in our tests, it missed measured formation enthalpies by 0.05 eV per atom and volumes by 1.5% on average. Its competing phases and elements may have used any of our builds. Put on one zero, their energies agreed within 0.13 meV per atom in nine of ten, but about one magnetic run in fifty ended in another state."}, "notes": ["A learned potential took the relaxation's first steps, and DFT finished it. No distortion of lower symmetry was looked for, except any that an order of spins or orbitals brings, so the crystal may be unstable against one.", "The values with spin–orbit coupling rest on a further run, with no atom moved. All the others leave it out.", "The hull is built from a list of measured and predicted phases of these elements, in the same method. Most of those were relaxed by a learned potential and then loosely by DFT, which in a few left the potential's cell as it was.", "In our tests the cohesive energies of 22 transition metals missed by 0.4 eV per atom on average, and a compound carries its elements' errors in proportion.", "The states at the Fermi level are averaged over about 0.1 eV.", "A label such as Rh1 counts that element's sites, in the structure's order.", "The formation energy is relative to hcp Ru, fcc Rh and fcc Pt.", "Our list of phases has no other structure of this formula, so none was compared."], "structure": {"cell": {"a": 17.896, "b": 2.736, "c": 4.749, "beta": 95.12}, "sites": [["Ru", "2a", 0, 0, 0], ["Rh", "2d", 0, 0.5, 0.5], ["Rh", "4i", 0.2501, 0, 0.75], ["Pt", "4i", 0.1245, 0, 0.3732], ["Pt", "4i", 0.3765, 0, 0.1249]], "relaxed_in": "r²SCAN", "before_relaxation": {"source": "a calculated one from the Alexandria database", "space_group": "C2/m", "cell": {"a": 18.047, "b": 2.765, "c": 4.79, "beta": 95.08}, "sites": [["Ru", "2a", 0, 0, 0], ["Rh", "2d", 0, 0.5, 0.5], ["Rh", "4i", 0.25, 0, 0.7504], ["Pt", "4i", 0.1246, 0, 0.3732], ["Pt", "4i", 0.3764, 0, 0.1249]]}}, "values": {"formation_energy_eV_per_atom": 0.018, "energy_above_hull_meV_per_atom": 54, "cohesive_energy_eV_per_atom": 5.65, "band_gap_eV": 0.0, "states_at_fermi_level_per_eV_per_atom": 1.46, "unenhanced_sommerfeld_coefficient_mJ_per_K2_per_mol_of_atoms": 3.45, "density_g_per_cm3": 17.06, "volume_Å3_per_atom": 14.48, "magnetic_order": "none", "formation_energy_with_spin_orbit_eV_per_atom": 0.012, "band_gap_with_spin_orbit_eV": 0.0, "states_at_fermi_level_with_spin_orbit_per_eV_per_atom": 1.37, "dimensions_of_bonding": 3, "is_polar": false, "nearest_neighbours_Å": {"Rh–Pt": 2.71, "Ru–Pt": 2.71}, "neighbours": {"Ru": "6 Pt (4 at 2.71 and 2 at 2.72 Å), 2 Ru at 2.74 Å and 4 Rh at 2.74 Å [cuboctahedron]", "Rh1": "6 Pt (2 at 2.71 and 4 at 2.73 Å), 2 Rh at 2.74 Å and 4 Ru at 2.74 Å [cuboctahedron]", "Rh2": "6 Pt (2 at 2.74, 2 at 2.75 and 2 at 2.76 Å) and 6 Rh at 2.74 Å [cuboctahedron]", "Pt1": "1 Ru at 2.72 Å, 5 Rh (2 at 2.73, 2 at 2.74 and 1 at 2.75 Å) and 6 Pt (2 at 2.73, 2 at 2.74 and 2 at 2.75 Å) [cuboctahedron]", "Pt2": "2 Ru at 2.71 Å, 4 Rh (1 at 2.71, 1 at 2.75 and 2 at 2.76 Å) and 6 Pt (2 at 2.73, 2 at 2.74 and 2 at 2.75 Å) [cuboctahedron]"}, "lowest_mixture_of_other_formulas": [{"formula": "RhPt2", "space_group": "Immm", "share_of_atoms": 0.5, "formation_energy_eV_per_atom": -0.028, "structure_is_from": "Alexandria"}, {"formula": "Ru3Rh5Pt4", "space_group": "Pmm2", "share_of_atoms": 0.5, "formation_energy_eV_per_atom": -0.043, "structure_is_from": "our own calculations"}], "energy_above_that_mixture_meV_per_atom": 54}, "notes_on_the_results": {"notes": ["No lower state came from starting with parallel or opposed spins. The first, coarse run had moments, which died in the relaxation."]}, "run_times": {"relaxation_and_ground_state": ["The learned potential PET-MAD, first guess at the structure, which DFT may not use (8 atoms): 14 s on 4 vCPUs (AMD EPYC).", "r²SCAN single point, 17 runs (8 atoms): from 7 s (400 k-points, light settings) to 58 s (320 k-points, spin-polarised, light settings) on 4 vCPUs, summing to 8.6 min.", "r²SCAN single point, 5 runs: from 10 s (8 atoms, 900 k-points) to 34 s (16 atoms, 196 k-points, spin-polarised, light settings) on 16 vCPUs, summing to 2.1 min.", "r²SCAN relaxation, 3 runs (8 atoms): from 16 s (900 k-points, 4 steps) to 24 s (320 k-points, spin-polarised, 5 steps) on 16 vCPUs (AMD EPYC), summing to 61 s.", "r²SCAN single point with band energies (8 atoms, 392 k-points, bands at 477 k-points): 13 s on 16 vCPUs (AMD EPYC).", "r²SCAN single point with density of states (8 atoms, 225 k-points, 1,800-point k-mesh for the density of states): 13 s on 16 vCPUs (AMD EPYC).", "r²SCAN+SOC single point with density of states (8 atoms, 225 k-points, 1,800-point k-mesh for the density of states): 37 s on 16 vCPUs (AMD EPYC).", "Together these used 1.7 vCPU-hours."]}}